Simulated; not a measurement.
{"formula": "TiCo2", "space_group": "P6_3/mmc", "property": "magnetocrystalline anisotropy and orbital moments", "method": {"name": "r²SCAN with spin–orbit coupling, in the projected form, by second variation, summed by tetrahedra, without the spins' canting", "program": "dft", "known_error": "On 20 ferromagnetic metals in our tests, given their measured structures and orders, it had the measured easy direction for 16 and the anisotropy constant within a factor of two for 10, but another order can reverse its sign. r²SCAN has no unique form for spins that can tilt. On 60 random magnets with small cells, in the DFT code but with smearing, older PAW data and coarser k-meshes, the spin–orbit part in its multicollinear form, which we trust less, differed from the projected form's by a median of 21%, and had the other sign for 6."}, "notes": ["The anisotropy field is 2K/M, the magnetic hardness is √(K/μ₀M²), and the bound on the energy product is for a coercivity as large as that field.", "The anisotropy is for 0 K, and includes the dipolar energy. We haven't tested the orbital moments against measurements.", "An element's sites are numbered as they come in the structure.", "The remaining notes are on the crystal's structure and ground state.", "r²SCAN puts the magnetic metals Cr, Fe and Co too low in energy beside many of their compounds, so one that has been made can seem unstable, most of all where that element is among its competing phases.", "r²SCAN can give a metal moments that are too large, or that the real one lacks, and can choose the wrong order."], "caution": "The crystal's structure or ground state is in some doubt; see the notes after the results.", "structure": {"cell": {"a": 4.733, "c": 15.403}, "sites": [["Ti", "4e", 0, 0, 0.0942], ["Ti", "4f", "1/3", "2/3", 0.1554], ["Co", "4f", "1/3", "2/3", 0.6254], ["Co", "6g", 0.5, 0, 0], ["Co", "6h", 0.836, 0.672, 0.25]], "relaxed_in": "r²SCAN", "starting_structure": "a calculated one from the Materials Project"}, "values": {"anisotropy_constant_MJ_per_m3": 0.11, "anisotropy_energy_meV_per_magnetic_atom": 0.012, "easy_axis": "c", "direction_is_clear_of_the_k_point_error": true, "anisotropy_field_T": 0.43, "magnetic_hardness_parameter": 0.58, "bound_on_the_energy_product_kJ_per_m3": 78, "spin_magnetisation_T": 0.63, "orbital_moments_μB": {"spins along c": {"Ti1": -0.031, "Ti2": -0.036, "Co1": 0.088, "Co2": 0.073, "Co3": 0.069}, "spins along a": {"Ti1": -0.032, "Ti2": -0.035, "Co1": 0.07, "Co2": 0.075, "Co3": 0.079}}}, "ground_state": {"method": "r²SCAN", "program": "dft", "energy_above_hull_meV_per_atom": 50, "magnetic_order": "ferrimagnetic", "kind_of_order_is_decided_in_this_method": false}, "notes_on_the_results": {"notes": ["Spin–orbit coupling is added to the collinear state by second variation. In r²SCAN the spin moments within atomic spheres are Ti1 −0.65, Ti2 −0.81, Co1 1.64, Co2 1.56, Co3 1.57 μB. The magnetic atoms are taken to be those of Co1, Co2 and Co3.", "The easy axis is c. Spins at right angles to it, along a, cost 0.0124 meV per magnetic atom more, so K = 0.107 MJ/m³, to within about 0.025 from the k-points and how they are summed.", "In meV per magnetic atom, the energy along a less that along c is made of +0.0063 from spin–orbit coupling in second variation with smearing, +0.0053 from removing the smearing and +0.0008 from the dipolar fields between the atoms (without a sample's shape). Half the change in each element's spin–orbit energy is Ti −0.0020, Co +0.0089. That splits what two elements cause together equally between them, and would add up to the first part if second order were exact. The shares leave out what removing the smearing adds, so they are at best a rough guide to which element causes the anisotropy.", "Orbital moments are means over a site's atoms, projected on orthogonalised (Löwdin) atomic orbitals, in second variation, and positive where parallel to the atom's spin.", "The dipolar part is summed over the spin density of the run without spin–orbit coupling. It leaves out each atom's field on itself, taking an atom to be all the points that lie nearest to it. With touching spheres as the atoms, it would be +0.0009 meV per magnetic atom, in place of +0.0008.", "In its projected form, r²SCAN sees the spin density only along the direction that is being tested, so a tilt of the spins away from that direction has no exchange field. Symmetry lets the spins cant when they lie along some of these directions. The projected form leaves out the energy of that canting, which can exceed the whole anisotropy, and reverse its sign.", "The finest k-mesh has 1,536 points. The directions' energies are summed on it by tetrahedra, which have no smearing but converge more slowly with the k-mesh. The density, the spin and orbital moments and the elements' shares have a Gaussian smearing of 0.1 eV. The PAW data and the cutoff, of 561 eV, are the defaults of the DFT code.", "The remaining notes are on the crystal's structure and ground state.", "The magnetic order is undecided, since a search that included doubled cells couldn't be completed, and an order in one may lie lower."]}, "run_times": {"this_property": ["r²SCAN single point (24 atoms, 192 k-points, spin-polarised): 33 s on 8 vCPUs (Intel Xeon).", "NumPy and SciPy, dipolar sum over the spin density: 10 s on 8 vCPUs (Intel Xeon).", "r²SCAN single point with force-theorem magnetic anisotropy, continued from the converged state (24 atoms, 192 k-points, 1,536-point k-mesh for the non-self-consistent bands, spin-polarised): 5.8 min on 8 vCPUs (Intel Xeon).", "Together these used 52 vCPU-minutes."]}}